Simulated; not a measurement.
{"formula": "IrF5", "space_group": "C2/c", "property": "effective masses", "method": {"name": "r²SCAN+rVV10 without spin–orbit coupling or phonons, as the bare bands' conductivity masses, averaged over each edge's carriers at 300 K", "program": "The DFT code and BoltzTraP2 26.3.1", "known_error": "We have no test on magnets or on bands as narrow as its electrons' and holes', whose masses depend strongly on the functional, and whose real carriers often hop as small polarons."}, "notes": ["A carrier's mass is the harmonic mean over directions.", "The distance to the next band is the least at one k-point, among the states within 0.1 eV of the edge.", "Spin–orbit coupling on its heavy atoms can change the masses markedly.", "The moments are held in their order, which a real crystal may have lost at 300 K. Another order, even of nearly the same energy, can halve or double a heavy mass.", "Values are capped at 50 mₑ. A heavier mass is only rough, and the interpolation's noise can make it far too light.", "The remaining notes are on the crystal's structure and ground state.", "Without a U, the gap in r²SCAN+rVV10 of a compound with moments on an open d shell can be several times too narrow.", "The magnetic orders were compared without spin–orbit coupling, which is strong on Ir, and can change which is lowest.", "r²SCAN+rVV10 can choose the wrong magnetic order, or give one to a crystal that really has none."], "caution": "Some of these results are doubtful; see the notes after them.", "structure": {"cell": {"a": 9.515, "b": 4.793, "c": 7.165, "beta": 112.44}, "sites": [["Ir", "4a", 0, 0, 0], ["F", "4e", 0, 0.1725, 0.25], ["F", "8f", 0.0955, 0.3181, 0.9514], ["F", "8f", 0.1923, 0.1423, 0.6393]], "relaxed_in": "r²SCAN+rVV10", "starting_structure": "a calculated one from the Alexandria database"}, "values": {"electron_mass_mₑ": 26, "electron_masses_by_direction_mₑ": {"along c": 9.8, "along b": "over 50", "normal to the bc plane": "over 50"}, "electron_density_of_states_mass_mₑ": 25, "effective_density_of_conduction_states_at_300_K_per_cm3": 3e+21, "distance_to_the_next_conduction_band_of_its_spin_eV": 0.0, "hole_mass_mₑ": 7.0, "hole_masses_by_direction_mₑ": {"at 3° from c": 2.7, "at 3° from the normal to the bc plane": 26, "along b": 40}, "hole_density_of_states_mass_mₑ": 13, "effective_density_of_valence_states_at_300_K_per_cm3": 1.1e+21, "distance_to_the_next_valence_band_of_its_spin_eV": 0.0}, "ground_state": {"method": "r²SCAN+rVV10", "program": "dft", "energy_above_hull_meV_per_atom": 36, "magnetic_order": "antiferromagnetic"}, "notes_on_the_results": {"notes": ["Electrons: 9.80 mₑ along c, 100 along b and 480 normal to the bc plane, with a harmonic mean of 26.3. Their density-of-states mass, with all bands and valleys, is 24.5 mₑ. Two bands of one spin meet at the edge.", "The gap of these bands, 0.43 eV, is well under HSE06's, 1.81, so their edges may be other states than the real ones, or have other shapes.", "The magnetic cell is twice as large as the crystal's primitive cell. That folds the bands, so the next band can be the same one, brought from another wavevector.", "The remaining notes are on the crystal's structure and ground state.", "By the formula's charges, its Ir has four 5d electrons, and in an octahedron spin–orbit coupling usually leaves such an ion with no moment (J = 0). So the real crystal may well have no moments on Ir, and no order of them. In our tests K₂OsBr₆ and Ba₂YIrO₆ kept their moments even with the coupling, though both are really non-magnetic (Warzanowski et al., doi:10.1103/PhysRevB.108.125120, 2023; and Hammerath et al., arXiv:1707.06027, 2017)."]}, "run_times": {"this_property": ["r²SCAN+rVV10 single point with band energies, 6 runs (24 atoms, 140 k-points, spin-polarised): from 22 s (bands at 38 k-points) to 63 s (bands at 320 k-points) on 16 vCPUs (AMD EPYC), summing to 4.1 min.", "BoltzTraP2, band interpolation and Boltzmann transport (24 atoms, 12 bands, 345 irreducible k-points): 8 s on 4 vCPUs (AMD EPYC).", "Together these used 66 vCPU-minutes."]}}